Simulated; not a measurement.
{"material": "amorphous Ge₀.₆B₀.₄O₁.₈ on GaN", "family": "amorphous insulators on GaN and silicon carbide", "design": {"channel": "GaN", "host": "Ge", "guest": "B", "share": 0.4, "nitrogen": 0}, "what": "one periodic stack of amorphous Ge₀.₆B₀.₄O₁.₈ and GaN(0001), with two interfaces", "formula": "Ga120B18Ge27H18N120O90", "method": "Quenched from the melt with the learned potential PET-MAD, and partly relaxed in r²SCAN with the channel's inner planes held. The barriers use this stack's line-up, HSE06 edges for the channel, and dielectric-dependent PBE0 edges for the vibrating glass. The channel is two mirrored halves, whose backs are capped with hydrogen and face each other across a gap.", "check_against_measurements": {"summary": "Barriers for holes were compared with 18 photoemission values from three groups, mostly of simple oxides on GaN. A change of insulator within one group's values was 0.63 eV off, against 1.03 eV for predicting no change, but among the metal oxides alone it was hardly better than predicting no change. Barriers for electrons failed the same check (1.6 eV off, no better than no change), and oxynitrides, the interface's own dipole and the other properties are unchecked.", "properties": {"barrier for holes": {"bar": "missed, with an error in a change of 0.63 eV, where 0.5 was allowed and predicting no change gives 1.03", "least_change_taken_as_resolved": "0.65 eV"}}, "failed": {"barrier for electrons": "an error in a change of 1.63 eV, against a bar of 0.50 and 1.60 for predicting no change"}}, "known_limit": "Against 12 measured cases on GaN and SiC, ten of this method's conduction edges were within about 0.8 eV, as often high as low. MgO's was about 3 eV too low, and that of an oxide of Al and Ti 1.5 eV too high. So a change in the barrier for electrons between insulators was no better than predicting none.", "caveats": ["By our own rule, a cell is partly crystallised if its cations' strongest Bragg peak is over half a perfect crystal's. Glassy ones have 0.15 to 0.4 of it, and some lie between.", "The hybrid's gaps of these glasses can miss those of real films by about 2 eV either way. Silica's is 9.9 eV against a measured 8.9 (Afanas'ev and Stesmans, 2000), and MgO's barriers on GaN are 2.3 eV for holes and 0.1 for electrons, against a measured 1.2 and 2.8 (Supardan and colleagues, 2019)."], "quench_ps": 14.7, "partly_crystallised": false, "strongest_bragg_peak_of_the_cations": 0.17, "barriers_ev": {"electrons": 2.063, "holes": 2.63}, "r2scan_gap_at_one_k_point_ev": 2.328, "largest_force_left_ev_angstrom": 0.067, "structure_from_learned_potential": {"lattice_angstrom": [[9.567, 5.524, 0.0], [-9.567, 5.524, 0.0], [0.0, 0.0, 48.022]], "sites_fractional": [["Ga", 0.005, 0.5044, 0.5827], ["Ga", 0.1666, 0.833, 0.584], ["Ga", 0.0019, 0.0009, 0.581], ["Ga", 0.1676, 0.3378, 0.5835], ["Ga", 0.3365, 0.6709, 0.5833], ["Ga", 0.3364, 0.1744, 0.5859], ["Ga", 0.5009, 0.5044, 0.5833], ["Ga", 0.6665, 0.8317, 0.5827], ["Ga", 0.5071, 0.0042, 0.5858], ["Ga", 0.6725, 0.3483, 0.5865], ["Ga", 0.8382, 0.6733, 0.5819], ["Ga", 0.8338, 0.1646, 0.5844], ["N", 0.1707, 0.6718, 0.5697], ["N", 0.3367, 0.0036, 0.5737], ["N", 0.1681, 0.1689, 0.5705], ["N", 0.3343, 0.5047, 0.5697], ["N", 0.5045, 0.8391, 0.5704], ["N", 0.5035, 0.3375, 0.571], ["N", 0.6689, 0.6671, 0.5699], ["N", 0.8336, 0.0011, 0.5703], ["N", 0.6721, 0.1773, 0.5727], ["N", 0.8382, 0.5062, 0.5704], ["N", 0.0049, 0.8366, 0.569], ["N", 0.9975, 0.3314, 0.5712], ["Ga", 0.1674, 0.6676, 0.5298], ["Ga", 0.334, 0.0008, 0.5314], ["Ga", 0.1678, 0.1675, 0.5301], ["Ga", 0.3335, 0.5009, 0.5298], ["Ga", 0.5003, 0.8342, 0.5301], ["Ga", 0.5007, 0.3337, 0.5306], ["Ga", 0.6665, 0.6662, 0.5296], ["Ga", 0.8331, 0.0004, 0.5297], ["Ga", 0.6676, 0.1688, 0.5312], ["Ga", 0.8333, 0.4999, 0.5301], ["Ga", 0.0008, 0.8333, 0.5291], ["Ga", 0.9996, 0.3326, 0.5303], ["N", 0.0, 0.5, 0.5169], ["N", 0.1667, 0.8333, 0.5169], ["N", 0.0, 0.0, 0.5169], ["N", 0.1667, 0.3333, 0.5169], ["N", 0.3333, 0.6667, 0.5169], ["N", 0.3333, 0.1667, 0.5169], ["N", 0.5, 0.5, 0.5169], ["N", 0.6667, 0.8333, 0.5169], ["N", 0.5, 0.0, 0.5169], ["N", 0.6667, 0.3333, 0.5169], ["N", 0.8333, 0.6667, 0.5169], ["N", 0.8333, 0.1667, 0.5169], ["Ga", 0.0, 0.5, 0.4761], ["Ga", 0.1667, 0.8333, 0.4761], ["Ga", 0.0, 0.0, 0.4761], ["Ga", 0.1667, 0.3333, 0.4761], ["Ga", 0.3333, 0.6667, 0.4761], ["Ga", 0.3333, 0.1667, 0.4761], ["Ga", 0.5, 0.5, 0.4761], ["Ga", 0.6667, 0.8333, 0.4761], ["Ga", 0.5, 0.0, 0.4761], ["Ga", 0.6667, 0.3333, 0.4761], ["Ga", 0.8333, 0.6667, 0.4761], ["Ga", 0.8333, 0.1667, 0.4761], ["N", 0.1667, 0.6667, 0.4628], ["N", 0.3333, 1.0, 0.4628], ["N", 0.1667, 0.1667, 0.4628], ["N", 0.3333, 0.5, 0.4628], ["N", 0.5, 0.8333, 0.4628], ["N", 0.5, 0.3333, 0.4628], ["N", 0.6667, 0.6667, 0.4628], ["N", 0.8333, 1.0, 0.4628], ["N", 0.6667, 0.1667, 0.4628], ["N", 0.8333, 0.5, 0.4628], ["N", 0.0, 0.8333, 0.4628], ["N", 1.0, 0.3333, 0.4628], ["Ga", 0.1667, 0.6667, 0.422], ["Ga", 0.3333, 1.0, 0.422], ["Ga", 0.1667, 0.1667, 0.422], ["Ga", 0.3333, 0.5, 0.422], ["Ga", 0.5, 0.8333, 0.422], ["Ga", 0.5, 0.3333, 0.422], ["Ga", 0.6667, 0.6667, 0.422], ["Ga", 0.8333, 1.0, 0.422], ["Ga", 0.6667, 0.1667, 0.422], ["Ga", 0.8333, 0.5, 0.422], ["Ga", 0.0, 0.8333, 0.422], ["Ga", 1.0, 0.3333, 0.422], ["N", 0.0, 0.5, 0.4087], ["N", 0.1667, 0.8333, 0.4087], ["N", 0.0, 0.0, 0.4087], ["N", 0.1667, 0.3333, 0.4087], ["N", 0.3333, 0.6667, 0.4087], ["N", 0.3333, 0.1667, 0.4087], ["N", 0.5, 0.5, 0.4087], ["N", 0.6667, 0.8333, 0.4087], ["N", 0.5, 0.0, 0.4087], ["N", 0.6667, 0.3333, 0.4087], ["N", 0.8333, 0.6667, 0.4087], ["N", 0.8333, 0.1667, 0.4087], ["Ga", 0.0, 0.5, 0.3679], ["Ga", 0.1667, 0.8333, 0.3679], ["Ga", 0.0, 0.0, 0.3679], ["Ga", 0.1667, 0.3333, 0.3679], ["Ga", 0.3333, 0.6667, 0.3679], ["Ga", 0.3333, 0.1667, 0.3679], ["Ga", 0.5, 0.5, 0.3679], ["Ga", 0.6667, 0.8333, 0.3679], ["Ga", 0.5, 0.0, 0.3679], ["Ga", 0.6667, 0.3333, 0.3679], ["Ga", 0.8333, 0.6667, 0.3679], ["Ga", 0.8333, 0.1667, 0.3679], ["N", 0.1667, 0.6667, 0.3546], ["N", 0.3333, 1.0, 0.3546], ["N", 0.1667, 0.1667, 0.3546], ["N", 0.3333, 0.5, 0.3546], ["N", 0.5, 0.8333, 0.3546], ["N", 0.5, 0.3333, 0.3546], ["N", 0.6667, 0.6667, 0.3546], ["N", 0.8333, 1.0, 0.3546], ["N", 0.6667, 0.1667, 0.3546], ["N", 0.8333, 0.5, 0.3546], ["N", 0.0, 0.8333, 0.3546], ["N", 1.0, 0.3333, 0.3546], ["H", 0.3333, 1.0, 0.3334], ["H", 0.1667, 0.1667, 0.3334], ["H", 0.3333, 0.5, 0.3334], ["H", 0.5, 0.8333, 0.3334], ["H", 0.6667, 0.6667, 0.3334], ["H", 0.6667, 0.1667, 0.3334], ["H", 0.8333, 0.5, 0.3334], ["H", 0.0, 0.8333, 0.3334], ["H", 1.0, 0.3333, 0.3334], ["Ga", 0.9996, 0.5003, 0.9969], ["Ga", 0.1636, 0.8352, 0.0007], ["Ga", 0.0028, 0.0079, 0.0025], ["Ga", 0.1621, 0.3278, 0.9975], ["Ga", 0.3347, 0.6714, 0.0], ["Ga", 0.3383, 0.17, 0.0002], ["Ga", 0.4963, 0.493, 0.9993], ["Ga", 0.6664, 0.8301, 0.0018], ["Ga", 0.5062, 0.0007, 0.0041], ["Ga", 0.6719, 0.3361, 0.0017], ["Ga", 0.8326, 0.6677, 0.0004], ["Ga", 0.8313, 0.1657, 0.9994], ["N", 0.1653, 0.6693, 0.0126], ["N", 0.3341, 0.9989, 0.0126], ["N", 0.1715, 0.1697, 0.014], ["N", 0.3282, 0.499, 0.0113], ["N", 0.502, 0.8318, 0.0153], ["N", 0.5047, 0.3326, 0.0145], ["N", 0.6628, 0.6601, 0.0135], ["N", 0.8331, 0.9999, 0.0141], ["N", 0.6692, 0.1673, 0.0149], ["N", 0.8397, 0.5061, 0.0135], ["N", 0.9999, 0.8378, 0.0136], ["N", 0.9984, 0.3335, 0.0118], ["Ga", 0.166, 0.6663, 0.0534], ["Ga", 0.3329, 0.0001, 0.054], ["Ga", 0.1678, 0.1681, 0.0542], ["Ga", 0.3323, 0.4994, 0.0529], ["Ga", 0.5001, 0.8322, 0.055], ["Ga", 0.501, 0.3336, 0.0544], ["Ga", 0.6658, 0.6649, 0.0539], ["Ga", 0.833, 0.0003, 0.0544], ["Ga", 0.668, 0.1674, 0.0548], ["Ga", 0.8353, 0.5013, 0.0538], ["Ga", 0.9998, 0.8336, 0.0543], ["Ga", 0.0001, 0.3339, 0.0529], ["N", 0.0, 0.5, 0.0674], ["N", 0.1667, 0.8333, 0.0674], ["N", 0.0, 0.0, 0.0674], ["N", 0.1667, 0.3333, 0.0674], ["N", 0.3333, 0.6667, 0.0674], ["N", 0.3333, 0.1667, 0.0674], ["N", 0.5, 0.5, 0.0674], ["N", 0.6667, 0.8333, 0.0674], ["N", 0.5, 0.0, 0.0674], ["N", 0.6667, 0.3333, 0.0674], ["N", 0.8333, 0.6667, 0.0674], ["N", 0.8333, 0.1667, 0.0674], ["Ga", 0.0, 0.5, 0.1082], ["Ga", 0.1667, 0.8333, 0.1082], ["Ga", 0.0, 0.0, 0.1082], ["Ga", 0.1667, 0.3333, 0.1082], ["Ga", 0.3333, 0.6667, 0.1082], ["Ga", 0.3333, 0.1667, 0.1082], ["Ga", 0.5, 0.5, 0.1082], ["Ga", 0.6667, 0.8333, 0.1082], ["Ga", 0.5, 0.0, 0.1082], ["Ga", 0.6667, 0.3333, 0.1082], ["Ga", 0.8333, 0.6667, 0.1082], ["Ga", 0.8333, 0.1667, 0.1082], ["N", 0.1667, 0.6667, 0.1215], ["N", 0.3333, 1.0, 0.1215], ["N", 0.1667, 0.1667, 0.1215], ["N", 0.3333, 0.5, 0.1215], ["N", 0.5, 0.8333, 0.1215], ["N", 0.5, 0.3333, 0.1215], ["N", 0.6667, 0.6667, 0.1215], ["N", 0.8333, 1.0, 0.1215], ["N", 0.6667, 0.1667, 0.1215], ["N", 0.8333, 0.5, 0.1215], ["N", 0.0, 0.8333, 0.1215], ["N", 1.0, 0.3333, 0.1215], ["Ga", 0.1667, 0.6667, 0.1622], ["Ga", 0.3333, 1.0, 0.1622], ["Ga", 0.1667, 0.1667, 0.1622], ["Ga", 0.3333, 0.5, 0.1622], ["Ga", 0.5, 0.8333, 0.1622], ["Ga", 0.5, 0.3333, 0.1622], ["Ga", 0.6667, 0.6667, 0.1622], ["Ga", 0.8333, 1.0, 0.1622], ["Ga", 0.6667, 0.1667, 0.1622], ["Ga", 0.8333, 0.5, 0.1622], ["Ga", 0.0, 0.8333, 0.1622], ["Ga", 1.0, 0.3333, 0.1622], ["N", 0.0, 0.5, 0.1756], ["N", 0.1667, 0.8333, 0.1756], ["N", 0.0, 0.0, 0.1756], ["N", 0.1667, 0.3333, 0.1756], ["N", 0.3333, 0.6667, 0.1756], ["N", 0.3333, 0.1667, 0.1756], ["N", 0.5, 0.5, 0.1756], ["N", 0.6667, 0.8333, 0.1756], ["N", 0.5, 0.0, 0.1756], ["N", 0.6667, 0.3333, 0.1756], ["N", 0.8333, 0.6667, 0.1756], ["N", 0.8333, 0.1667, 0.1756], ["Ga", 0.0, 0.5, 0.2163], ["Ga", 0.1667, 0.8333, 0.2163], ["Ga", 0.0, 0.0, 0.2163], ["Ga", 0.1667, 0.3333, 0.2163], ["Ga", 0.3333, 0.6667, 0.2163], ["Ga", 0.3333, 0.1667, 0.2163], ["Ga", 0.5, 0.5, 0.2163], ["Ga", 0.6667, 0.8333, 0.2163], ["Ga", 0.5, 0.0, 0.2163], ["Ga", 0.6667, 0.3333, 0.2163], ["Ga", 0.8333, 0.6667, 0.2163], ["Ga", 0.8333, 0.1667, 0.2163], ["N", 0.1667, 0.6667, 0.2297], ["N", 0.3333, 1.0, 0.2297], ["N", 0.1667, 0.1667, 0.2297], ["N", 0.3333, 0.5, 0.2297], ["N", 0.5, 0.8333, 0.2297], ["N", 0.5, 0.3333, 0.2297], ["N", 0.6667, 0.6667, 0.2297], ["N", 0.8333, 1.0, 0.2297], ["N", 0.6667, 0.1667, 0.2297], ["N", 0.8333, 0.5, 0.2297], ["N", 0.0, 0.8333, 0.2297], ["N", 1.0, 0.3333, 0.2297], ["H", 0.3333, 1.0, 0.2509], ["H", 0.1667, 0.1667, 0.2509], ["H", 0.3333, 0.5, 0.2509], ["H", 0.5, 0.8333, 0.2509], ["H", 0.6667, 0.6667, 0.2509], ["H", 0.6667, 0.1667, 0.2509], ["H", 0.8333, 0.5, 0.2509], ["H", 0.0, 0.8333, 0.2509], ["H", 1.0, 0.3333, 0.2509], ["Ge", 0.2589, 0.9301, 0.7511], ["Ge", 0.3149, 0.4171, 0.7026], ["B", 0.5376, 0.4073, 0.9096], ["O", 0.3141, 0.2257, 0.7836], ["O", 0.4172, 0.1237, 0.6788], ["O", 0.6074, 0.0622, 0.7087], ["O", 0.8871, 0.2512, 0.7247], ["O", 0.2885, 0.4015, 0.8083], ["O", 0.0943, 0.2811, 0.7658], ["O", 0.6677, 0.1741, 0.9187], ["O", 0.4624, 0.4411, 0.9631], ["O", 0.7303, 0.8739, 0.6691], ["O", 0.1241, 0.8342, 0.9123], ["B", 0.7189, 0.2004, 0.7872], ["B", 0.738, 0.4505, 0.7185], ["B", 0.3485, 0.3612, 0.7878], ["Ge", 0.6772, 0.055, 0.9407], ["O", 0.3982, 0.8978, 0.8228], ["O", 0.8801, 0.5229, 0.7201], ["O", 0.2806, 0.3201, 0.8623], ["Ge", 0.8941, 0.6175, 0.8542], ["O", 0.8596, 0.7015, 0.6214], ["Ge", 0.6647, 0.3551, 0.824], ["O", 0.1344, 0.8698, 0.9599], ["Ge", 0.7465, 0.3468, 0.9319], ["O", 0.6706, 0.8112, 0.9646], ["O", 0.6406, 0.2032, 0.8088], ["O", 0.1781, 0.0451, 0.6891], ["Ge", 0.4342, 0.8355, 0.8537], ["O", 0.7142, 0.8134, 0.8699], ["O", 0.3372, 0.899, 0.9354], ["O", 0.3573, 0.7345, 0.9638], ["O", 0.8716, 0.7142, 0.8279], ["O", 0.9702, 0.9494, 0.6188], ["B", 0.0392, 0.5226, 0.9328], ["Ge", 0.3312, 0.3578, 0.6341], ["Ge", 0.8524, 0.9819, 0.644], ["O", 0.2241, 0.6784, 0.6625], ["O", 0.5462, 0.4832, 0.886], ["O", 0.3367, 0.8424, 0.881], ["O", 0.896, 0.8687, 0.9156], ["Ge", 0.7517, 0.7312, 0.8968], ["O", 0.6216, 0.8955, 0.9233], ["O", 0.3525, 0.1864, 0.9626], ["O", 0.8273, 0.0514, 0.8863], ["O", 0.007, 0.8627, 0.6604], ["Ge", 0.9831, 0.2001, 0.7946], ["O", 0.0557, 0.5314, 0.9606], ["O", 0.1801, 0.3488, 0.621], ["O", 0.6971, 0.181, 0.6589], ["O", 0.1298, 0.7837, 0.7333], ["B", 0.4084, 0.3143, 0.9504], ["Ge", 0.7702, 0.5503, 0.6447], ["O", 0.8028, 0.102, 0.6255], ["O", 0.946, 0.6748, 0.7751], ["O", 0.8098, 0.4389, 0.8461], ["O", 0.107, 0.8078, 0.6226], ["O", 0.1784, 0.0812, 0.8222], ["O", 0.6864, 0.4047, 0.6235], ["O", 0.3326, 0.3716, 0.6696], ["O", 0.6725, 0.3537, 0.6978], ["O", 0.3883, 0.8925, 0.7621], ["Ge", 0.1656, 0.7259, 0.8907], ["O", 0.6338, 0.9339, 0.795], ["O", 0.0238, 0.5101, 0.6198], ["O", 0.0161, 0.1442, 0.9191], ["O", 0.6663, 0.4828, 0.7376], ["O", 0.3358, 0.0502, 0.7244], ["O", 0.4798, 0.5157, 0.6211], ["Ge", 0.9606, 0.8476, 0.9468], ["Ge", 0.05, 0.3646, 0.7396], ["Ge", 0.3954, 0.5799, 0.8186], ["O", 0.7393, 0.3339, 0.9675], ["O", 0.6632, 0.5971, 0.6635], ["Ge", 0.0005, 0.6224, 0.746], ["O", 0.4526, 0.4662, 0.7728], ["Ge", 0.4971, 0.4542, 0.7386], ["O", 0.5266, 0.9827, 0.9649], ["O", 0.7493, 0.9616, 0.7425], ["O", 0.6552, 0.1555, 0.7619], ["O", 0.8544, 0.6899, 0.9623], ["B", 0.3377, 0.6926, 0.6469], ["O", 0.6632, 0.4313, 0.9192], ["O", 0.3524, 0.3054, 0.7236], ["O", 0.3399, 0.2117, 0.6229], ["O", 0.4401, 0.6813, 0.6612], ["O", 0.3599, 0.653, 0.8478], ["O", 0.2004, 0.9797, 0.7807], ["O", 0.0059, 0.0168, 0.9618], ["B", 0.2315, 0.0973, 0.7958], ["O", 0.8333, 0.6416, 0.8857], ["O", 0.3999, 0.6774, 0.7899], ["B", 0.9893, 0.835, 0.6317], ["Ge", 0.6069, 0.7135, 0.6513], ["O", 0.6237, 0.6823, 0.9225], ["B", 0.3077, 0.0724, 0.6977], ["B", 0.0439, 0.1502, 0.9467], ["O", 0.6845, 0.8187, 0.6204], ["Ge", 0.7546, 0.9057, 0.7765], ["O", 0.3395, 0.7176, 0.6195], ["B", 0.6748, 0.1008, 0.6363], ["B", 0.2046, 0.8702, 0.9357], ["O", 0.0702, 0.5164, 0.7553], ["Ge", 0.0755, 0.6437, 0.6434], ["O", 0.1178, 0.2688, 0.961], ["B", 0.6361, 0.7935, 0.9378], ["O", 0.153, 0.6046, 0.9153], ["O", 0.1587, 0.4114, 0.7103], ["O", 0.8595, 0.2517, 0.7898], ["O", 0.5303, 0.5577, 0.8328], ["O", 0.9213, 0.5832, 0.6632], ["Ge", 0.1394, 0.1784, 0.8458], ["O", 0.554, 0.0293, 0.6228], ["O", 0.4678, 0.5666, 0.7164], ["Ge", 0.5918, 0.1794, 0.6867], ["O", 0.0047, 0.0763, 0.6656], ["O", 0.034, 0.2343, 0.8291], ["O", 0.9158, 0.4408, 0.9189], ["Ge", 0.4508, 0.8559, 0.7918], ["B", 0.9614, 0.0823, 0.8937], ["Ge", 0.8039, 0.6492, 0.7948], ["O", 0.0699, 0.673, 0.86], ["O", 0.9181, 0.0196, 0.7908], ["O", 0.046, 0.0726, 0.8737], ["B", 0.0661, 0.9968, 0.6718], ["O", 0.6877, 0.4693, 0.7965], ["O", 0.5071, 0.2949, 0.8417], ["Ge", 0.7294, 0.1062, 0.7349], ["O", 0.6101, 0.9517, 0.862], ["O", 0.8219, 0.1261, 0.9618], ["Ge", 0.4583, 0.4113, 0.8553], ["B", 0.4043, 0.8625, 0.9546], ["O", 0.4141, 0.3164, 0.9213], ["O", 0.7241, 0.7355, 0.7791], ["B", 0.7171, 0.9387, 0.8734]]}, "structure_after_r2scan": {"lattice_angstrom": [[9.567, 5.524, 0.0], [-9.567, 5.524, 0.0], [0.0, 0.0, 48.022]], "sites_fractional": [["Ga", 0.0035, 0.5014, 0.5828], ["Ga", 0.165, 0.83, 0.5843], ["Ga", 0.0011, 0.9986, 0.5814], ["Ga", 0.1666, 0.3349, 0.584], ["Ga", 0.3351, 0.6687, 0.5836], ["Ga", 0.3355, 0.1709, 0.5855], ["Ga", 0.4989, 0.5014, 0.5834], ["Ga", 0.6652, 0.8289, 0.583], ["Ga", 0.5062, 0.0018, 0.5858], ["Ga", 0.671, 0.3458, 0.5864], ["Ga", 0.8365, 0.6704, 0.5819], ["Ga", 0.8325, 0.1621, 0.5846], ["N", 0.1694, 0.6694, 0.5699], ["N", 0.3356, 0.0003, 0.5736], ["N", 0.167, 0.1665, 0.5706], ["N", 0.3325, 0.5023, 0.57], ["N", 0.5035, 0.8365, 0.5705], ["N", 0.5025, 0.3354, 0.5709], ["N", 0.6673, 0.6646, 0.57], ["N", 0.8325, 0.9986, 0.5706], ["N", 0.6714, 0.1753, 0.5727], ["N", 0.8372, 0.504, 0.5704], ["N", 0.0035, 0.8342, 0.5692], ["N", 0.9969, 0.329, 0.5714], ["Ga", 0.1673, 0.6674, 0.5299], ["Ga", 0.3338, 0.0003, 0.5314], ["Ga", 0.1675, 0.1672, 0.5302], ["Ga", 0.3332, 0.5006, 0.53], ["Ga", 0.5002, 0.8339, 0.5302], ["Ga", 0.5007, 0.3336, 0.5306], ["Ga", 0.6662, 0.6659, 0.5297], ["Ga", 0.8329, 0.0001, 0.5299], ["Ga", 0.6675, 0.1687, 0.5312], ["Ga", 0.8332, 0.4998, 0.5301], ["Ga", 0.0008, 0.8332, 0.5292], ["Ga", 0.9996, 0.3323, 0.5304], ["N", 0.0, 0.5, 0.5169], ["N", 0.1667, 0.8333, 0.5169], ["N", 0.0, 0.0, 0.5169], ["N", 0.1667, 0.3333, 0.5169], ["N", 0.3333, 0.6667, 0.5169], ["N", 0.3333, 0.1667, 0.5169], ["N", 0.5, 0.5, 0.5169], ["N", 0.6667, 0.8333, 0.5169], ["N", 0.5, 0.0, 0.5169], ["N", 0.6667, 0.3333, 0.5169], ["N", 0.8333, 0.6667, 0.5169], ["N", 0.8333, 0.1667, 0.5169], ["Ga", 0.0, 0.5, 0.4761], ["Ga", 0.1667, 0.8333, 0.4761], ["Ga", 0.0, 0.0, 0.4761], ["Ga", 0.1667, 0.3333, 0.4761], ["Ga", 0.3333, 0.6667, 0.4761], ["Ga", 0.3333, 0.1667, 0.4761], ["Ga", 0.5, 0.5, 0.4761], ["Ga", 0.6667, 0.8333, 0.4761], ["Ga", 0.5, 0.0, 0.4761], ["Ga", 0.6667, 0.3333, 0.4761], ["Ga", 0.8333, 0.6667, 0.4761], ["Ga", 0.8333, 0.1667, 0.4761], ["N", 0.1667, 0.6667, 0.4628], ["N", 0.3333, 1.0, 0.4628], ["N", 0.1667, 0.1667, 0.4628], ["N", 0.3333, 0.5, 0.4628], ["N", 0.5, 0.8333, 0.4628], ["N", 0.5, 0.3333, 0.4628], ["N", 0.6667, 0.6667, 0.4628], ["N", 0.8333, 1.0, 0.4628], ["N", 0.6667, 0.1667, 0.4628], ["N", 0.8333, 0.5, 0.4628], ["N", 0.0, 0.8333, 0.4628], ["N", 1.0, 0.3333, 0.4628], ["Ga", 0.1667, 0.6667, 0.422], ["Ga", 0.3333, 1.0, 0.422], ["Ga", 0.1667, 0.1667, 0.422], ["Ga", 0.3333, 0.5, 0.422], ["Ga", 0.5, 0.8333, 0.422], ["Ga", 0.5, 0.3333, 0.422], ["Ga", 0.6667, 0.6667, 0.422], ["Ga", 0.8333, 1.0, 0.422], ["Ga", 0.6667, 0.1667, 0.422], ["Ga", 0.8333, 0.5, 0.422], ["Ga", 0.0, 0.8333, 0.422], ["Ga", 1.0, 0.3333, 0.422], ["N", 0.0, 0.5, 0.4087], ["N", 0.1667, 0.8333, 0.4087], ["N", 0.0, 0.0, 0.4087], ["N", 0.1667, 0.3333, 0.4087], ["N", 0.3333, 0.6667, 0.4087], ["N", 0.3333, 0.1667, 0.4087], ["N", 0.5, 0.5, 0.4087], ["N", 0.6667, 0.8333, 0.4087], ["N", 0.5, 0.0, 0.4087], ["N", 0.6667, 0.3333, 0.4087], ["N", 0.8333, 0.6667, 0.4087], ["N", 0.8333, 0.1667, 0.4087], ["Ga", 0.0, 0.5, 0.3679], ["Ga", 0.1667, 0.8333, 0.3679], ["Ga", 0.0, 0.0, 0.3679], ["Ga", 0.1667, 0.3333, 0.3679], ["Ga", 0.3333, 0.6667, 0.3679], ["Ga", 0.3333, 0.1667, 0.3679], ["Ga", 0.5, 0.5, 0.3679], ["Ga", 0.6667, 0.8333, 0.3679], ["Ga", 0.5, 0.0, 0.3679], ["Ga", 0.6667, 0.3333, 0.3679], ["Ga", 0.8333, 0.6667, 0.3679], ["Ga", 0.8333, 0.1667, 0.3679], ["N", 0.1667, 0.6667, 0.3546], ["N", 0.3333, 1.0, 0.3546], ["N", 0.1667, 0.1667, 0.3546], ["N", 0.3333, 0.5, 0.3546], ["N", 0.5, 0.8333, 0.3546], ["N", 0.5, 0.3333, 0.3546], ["N", 0.6667, 0.6667, 0.3546], ["N", 0.8333, 1.0, 0.3546], ["N", 0.6667, 0.1667, 0.3546], ["N", 0.8333, 0.5, 0.3546], ["N", 0.0, 0.8333, 0.3546], ["N", 1.0, 0.3333, 0.3546], ["H", 0.3333, 1.0, 0.3334], ["H", 0.1667, 0.1667, 0.3334], ["H", 0.3333, 0.5, 0.3334], ["H", 0.5, 0.8333, 0.3334], ["H", 0.6667, 0.6667, 0.3334], ["H", 0.6667, 0.1667, 0.3334], ["H", 0.8333, 0.5, 0.3334], ["H", 0.0, 0.8333, 0.3334], ["H", 1.0, 0.3333, 0.3334], ["Ga", 0.998, 0.4978, 0.9976], ["Ga", 0.1631, 0.8334, 0.0004], ["Ga", 0.0015, 0.0067, 0.0024], ["Ga", 0.16, 0.3265, 0.9974], ["Ga", 0.3325, 0.6713, 0.0002], ["Ga", 0.3365, 0.1695, 0.9999], ["Ga", 0.4941, 0.4931, 0.9993], ["Ga", 0.6641, 0.828, 0.0013], ["Ga", 0.5049, 0.9994, 0.0037], ["Ga", 0.67, 0.3339, 0.0017], ["Ga", 0.8305, 0.6658, 0.0009], ["Ga", 0.8288, 0.1639, 0.9991], ["N", 0.1625, 0.6675, 0.0129], ["N", 0.3329, 0.9982, 0.0122], ["N", 0.1699, 0.1687, 0.014], ["N", 0.3259, 0.4987, 0.0114], ["N", 0.5011, 0.8313, 0.0153], ["N", 0.5032, 0.332, 0.0143], ["N", 0.6614, 0.6591, 0.0137], ["N", 0.8312, 0.9976, 0.0138], ["N", 0.6675, 0.1654, 0.0149], ["N", 0.8375, 0.5038, 0.0135], ["N", 1.0, 0.8369, 0.0133], ["N", 0.9963, 0.3308, 0.012], ["Ga", 0.1656, 0.6663, 0.0536], ["Ga", 0.3327, 1.0, 0.0539], ["Ga", 0.1676, 0.168, 0.0542], ["Ga", 0.3317, 0.4994, 0.0529], ["Ga", 0.5001, 0.8323, 0.055], ["Ga", 0.5008, 0.3336, 0.0542], ["Ga", 0.6655, 0.6649, 0.054], ["Ga", 0.8325, 0.9999, 0.0542], ["Ga", 0.6678, 0.167, 0.0548], ["Ga", 0.8349, 0.5008, 0.0539], ["Ga", 0.9999, 0.8337, 0.0542], ["Ga", 0.9997, 0.3332, 0.053], ["N", 0.0, 0.5, 0.0674], ["N", 0.1667, 0.8333, 0.0674], ["N", 0.0, 0.0, 0.0674], ["N", 0.1667, 0.3333, 0.0674], ["N", 0.3333, 0.6667, 0.0674], ["N", 0.3333, 0.1667, 0.0674], ["N", 0.5, 0.5, 0.0674], ["N", 0.6667, 0.8333, 0.0674], ["N", 0.5, 0.0, 0.0674], ["N", 0.6667, 0.3333, 0.0674], ["N", 0.8333, 0.6667, 0.0674], ["N", 0.8333, 0.1667, 0.0674], ["Ga", 0.0, 0.5, 0.1082], ["Ga", 0.1667, 0.8333, 0.1082], ["Ga", 0.0, 0.0, 0.1082], ["Ga", 0.1667, 0.3333, 0.1082], ["Ga", 0.3333, 0.6667, 0.1082], ["Ga", 0.3333, 0.1667, 0.1082], ["Ga", 0.5, 0.5, 0.1082], ["Ga", 0.6667, 0.8333, 0.1082], ["Ga", 0.5, 0.0, 0.1082], ["Ga", 0.6667, 0.3333, 0.1082], ["Ga", 0.8333, 0.6667, 0.1082], ["Ga", 0.8333, 0.1667, 0.1082], ["N", 0.1667, 0.6667, 0.1215], ["N", 0.3333, 1.0, 0.1215], ["N", 0.1667, 0.1667, 0.1215], ["N", 0.3333, 0.5, 0.1215], ["N", 0.5, 0.8333, 0.1215], ["N", 0.5, 0.3333, 0.1215], ["N", 0.6667, 0.6667, 0.1215], ["N", 0.8333, 1.0, 0.1215], ["N", 0.6667, 0.1667, 0.1215], ["N", 0.8333, 0.5, 0.1215], ["N", 0.0, 0.8333, 0.1215], ["N", 1.0, 0.3333, 0.1215], ["Ga", 0.1667, 0.6667, 0.1622], ["Ga", 0.3333, 1.0, 0.1622], ["Ga", 0.1667, 0.1667, 0.1622], ["Ga", 0.3333, 0.5, 0.1622], ["Ga", 0.5, 0.8333, 0.1622], ["Ga", 0.5, 0.3333, 0.1622], ["Ga", 0.6667, 0.6667, 0.1622], ["Ga", 0.8333, 1.0, 0.1622], ["Ga", 0.6667, 0.1667, 0.1622], ["Ga", 0.8333, 0.5, 0.1622], ["Ga", 0.0, 0.8333, 0.1622], ["Ga", 1.0, 0.3333, 0.1622], ["N", 0.0, 0.5, 0.1756], ["N", 0.1667, 0.8333, 0.1756], ["N", 0.0, 0.0, 0.1756], ["N", 0.1667, 0.3333, 0.1756], ["N", 0.3333, 0.6667, 0.1756], ["N", 0.3333, 0.1667, 0.1756], ["N", 0.5, 0.5, 0.1756], ["N", 0.6667, 0.8333, 0.1756], ["N", 0.5, 0.0, 0.1756], ["N", 0.6667, 0.3333, 0.1756], ["N", 0.8333, 0.6667, 0.1756], ["N", 0.8333, 0.1667, 0.1756], ["Ga", 0.0, 0.5, 0.2163], ["Ga", 0.1667, 0.8333, 0.2163], ["Ga", 0.0, 0.0, 0.2163], ["Ga", 0.1667, 0.3333, 0.2163], ["Ga", 0.3333, 0.6667, 0.2163], ["Ga", 0.3333, 0.1667, 0.2163], ["Ga", 0.5, 0.5, 0.2163], ["Ga", 0.6667, 0.8333, 0.2163], ["Ga", 0.5, 0.0, 0.2163], ["Ga", 0.6667, 0.3333, 0.2163], ["Ga", 0.8333, 0.6667, 0.2163], ["Ga", 0.8333, 0.1667, 0.2163], ["N", 0.1667, 0.6667, 0.2297], ["N", 0.3333, 1.0, 0.2297], ["N", 0.1667, 0.1667, 0.2297], ["N", 0.3333, 0.5, 0.2297], ["N", 0.5, 0.8333, 0.2297], ["N", 0.5, 0.3333, 0.2297], ["N", 0.6667, 0.6667, 0.2297], ["N", 0.8333, 1.0, 0.2297], ["N", 0.6667, 0.1667, 0.2297], ["N", 0.8333, 0.5, 0.2297], ["N", 0.0, 0.8333, 0.2297], ["N", 1.0, 0.3333, 0.2297], ["H", 0.3333, 1.0, 0.2509], ["H", 0.1667, 0.1667, 0.2509], ["H", 0.3333, 0.5, 0.2509], ["H", 0.5, 0.8333, 0.2509], ["H", 0.6667, 0.6667, 0.2509], ["H", 0.6667, 0.1667, 0.2509], ["H", 0.8333, 0.5, 0.2509], ["H", 0.0, 0.8333, 0.2509], ["H", 1.0, 0.3333, 0.2509], ["Ge", 0.2522, 0.9008, 0.7517], ["Ge", 0.3098, 0.3901, 0.7029], ["B", 0.5304, 0.4011, 0.9097], ["O", 0.3069, 0.1947, 0.7838], ["O", 0.4062, 0.0993, 0.6799], ["O", 0.5933, 0.0379, 0.7099], ["O", 0.8752, 0.2171, 0.7251], ["O", 0.2834, 0.3737, 0.8079], ["O", 0.0894, 0.2493, 0.7649], ["O", 0.6652, 0.1712, 0.9182], ["O", 0.4495, 0.4383, 0.9635], ["O", 0.7261, 0.8703, 0.6696], ["O", 0.1211, 0.8123, 0.9101], ["B", 0.7161, 0.171, 0.7881], ["B", 0.7318, 0.4285, 0.7188], ["B", 0.3426, 0.3306, 0.7877], ["Ge", 0.6727, 0.0508, 0.9401], ["O", 0.3946, 0.8699, 0.8221], ["O", 0.8733, 0.4895, 0.7204], ["O", 0.2804, 0.3007, 0.8615], ["Ge", 0.8887, 0.5933, 0.8546], ["O", 0.8563, 0.6969, 0.6213], ["Ge", 0.6612, 0.3267, 0.8247], ["O", 0.1311, 0.8622, 0.9576], ["Ge", 0.7398, 0.3424, 0.932], ["O", 0.6454, 0.7894, 0.9646], ["O", 0.6438, 0.1749, 0.8108], ["O", 0.1693, 0.0285, 0.6906], ["Ge", 0.4352, 0.811, 0.8529], ["O", 0.723, 0.806, 0.8687], ["O", 0.3375, 0.9012, 0.9337], ["O", 0.3415, 0.7392, 0.9649], ["O", 0.8649, 0.6845, 0.8274], ["O", 0.97, 0.9463, 0.6193], ["B", 0.0332, 0.511, 0.9333], ["Ge", 0.3307, 0.3496, 0.6341], ["Ge", 0.851, 0.9773, 0.6445], ["O", 0.219, 0.671, 0.6627], ["O", 0.5459, 0.4682, 0.8846], ["O", 0.3358, 0.8108, 0.8807], ["O", 0.902, 0.8614, 0.9149], ["Ge", 0.7579, 0.7254, 0.8961], ["O", 0.6221, 0.892, 0.923], ["O", 0.3447, 0.1849, 0.9624], ["O", 0.8275, 0.042, 0.8858], ["O", 0.9991, 0.8525, 0.6608], ["Ge", 0.9785, 0.1694, 0.7937], ["O", 0.0477, 0.5184, 0.9611], ["O", 0.178, 0.3398, 0.6216], ["O", 0.691, 0.1635, 0.6607], ["O", 0.1227, 0.7547, 0.7338], ["B", 0.3983, 0.3132, 0.9503], ["Ge", 0.7664, 0.5462, 0.6446], ["O", 0.803, 0.0982, 0.6262], ["O", 0.9438, 0.6352, 0.7761], ["O", 0.7993, 0.4133, 0.8481], ["O", 0.1034, 0.8024, 0.6229], ["O", 0.1747, 0.0537, 0.823], ["O", 0.6852, 0.3999, 0.6236], ["O", 0.3383, 0.3583, 0.6696], ["O", 0.6576, 0.3311, 0.6987], ["O", 0.3838, 0.8644, 0.7614], ["Ge", 0.1633, 0.7007, 0.8901], ["O", 0.6275, 0.8961, 0.7957], ["O", 0.0216, 0.5048, 0.6199], ["O", 0.0127, 0.1372, 0.9191], ["O", 0.6674, 0.4731, 0.7373], ["O", 0.3239, 0.0246, 0.7255], ["O", 0.4771, 0.5096, 0.6213], ["Ge", 0.9597, 0.8424, 0.9469], ["Ge", 0.041, 0.3295, 0.7387], ["Ge", 0.3951, 0.5535, 0.817], ["O", 0.7301, 0.3218, 0.9674], ["O", 0.6609, 0.594, 0.6636], ["Ge", 0.9966, 0.5902, 0.7458], ["O", 0.4498, 0.4359, 0.7733], ["Ge", 0.4947, 0.4338, 0.7387], ["O", 0.5228, 0.9829, 0.9644], ["O", 0.733, 0.9262, 0.7423], ["O", 0.6461, 0.1207, 0.7637], ["O", 0.8486, 0.6883, 0.9629], ["B", 0.3337, 0.6862, 0.6473], ["O", 0.6522, 0.4265, 0.9219], ["O", 0.3555, 0.2825, 0.7231], ["O", 0.3403, 0.2046, 0.6226], ["O", 0.4366, 0.6758, 0.6617], ["O", 0.3679, 0.6298, 0.8469], ["O", 0.1978, 0.9482, 0.7821], ["O", 0.0014, 0.0108, 0.9618], ["B", 0.227, 0.0672, 0.7965], ["O", 0.8322, 0.628, 0.8857], ["O", 0.3908, 0.6468, 0.7884], ["B", 0.9858, 0.83, 0.6319], ["Ge", 0.604, 0.7103, 0.6517], ["O", 0.6273, 0.6792, 0.9212], ["B", 0.2975, 0.0502, 0.699], ["B", 0.0397, 0.1442, 0.9467], ["O", 0.6834, 0.8143, 0.6208], ["Ge", 0.7481, 0.8728, 0.776], ["O", 0.3372, 0.7125, 0.6199], ["B", 0.673, 0.0926, 0.6369], ["B", 0.201, 0.8595, 0.9333], ["O", 0.0684, 0.485, 0.7539], ["Ge", 0.0712, 0.6378, 0.6435], ["O", 0.1101, 0.2619, 0.9613], ["B", 0.6307, 0.7855, 0.9371], ["O", 0.1501, 0.5845, 0.916], ["O", 0.1461, 0.3684, 0.7091], ["O", 0.8576, 0.2245, 0.7891], ["O", 0.5313, 0.5309, 0.8305], ["O", 0.9165, 0.5761, 0.6633], ["Ge", 0.139, 0.1574, 0.8456], ["O", 0.5543, 0.0247, 0.6226], ["O", 0.4544, 0.5428, 0.718], ["Ge", 0.581, 0.1565, 0.6879], ["O", 0.0007, 0.0674, 0.6669], ["O", 0.0293, 0.2052, 0.8282], ["O", 0.9088, 0.4385, 0.919], ["Ge", 0.4455, 0.8261, 0.7911], ["B", 0.9616, 0.0746, 0.8935], ["Ge", 0.7998, 0.6163, 0.7943], ["O", 0.0633, 0.6414, 0.86], ["O", 0.9122, 0.9891, 0.7897], ["O", 0.0472, 0.0608, 0.8745], ["B", 0.0597, 0.9854, 0.6728], ["O", 0.6858, 0.4357, 0.7961], ["O", 0.5018, 0.2683, 0.8415], ["Ge", 0.7167, 0.074, 0.7355], ["O", 0.6081, 0.9348, 0.8617], ["O", 0.8149, 0.1161, 0.9618], ["Ge", 0.4579, 0.3895, 0.8543], ["B", 0.3987, 0.8655, 0.9542], ["O", 0.4042, 0.318, 0.9212], ["O", 0.7238, 0.7045, 0.7778], ["B", 0.7198, 0.9284, 0.8725]]}, "definitions": "The barrier for holes is the channel's valence edge less the insulator's, and that for electrons is the insulator's conduction edge less the channel's. By our own rule, the glass's valence edge passes over one filled level for every 20 anions, which in oxides usually puts it 0.2 to 0.7 eV under the highest, and with nitrogen can put it further. Its conduction edge passes over up to as many empty levels that are spread over fewer than ten atoms.", "run_times": ["r²SCAN and HSE06 on the channel's crystal (4 atoms): 11 s on 16 vCPUs (Intel Xeon).", "melt, quench and vibrations of the glass with PET-MAD, 6 runs (126 atoms): 2,141 to 2,274 s each on 4 vCPUs (AMD EPYC).", "r²SCAN relaxation of the glass in the DFT code, 6 runs (126 atoms): 242 to 1,157 s each on 16 vCPUs (AMD EPYC, Intel Xeon).", "levels of the glass in the DFT code, once with HSE06 and twice with dielectric-dependent PBE0, 6 runs (126 atoms): 483 to 1,275 s each on 16 vCPUs (AMD EPYC, Intel Xeon).", "melt and quench of the insulator on the channel with PET-MAD, 10 runs (303 atoms): 736 to 1,977 s each on 16 vCPUs (AMD EPYC, Intel Xeon).", "r²SCAN relaxation of the stack in the DFT code, 10 runs (393 atoms): 445 to 1,421 s each on 16 vCPUs (AMD EPYC, Intel Xeon)."]}